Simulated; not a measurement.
{"formula": "NiPt6Au", "space_group": "P4/mmm", "property": "magnetic ground state among collinear orders", "method": {"name": "r²SCAN", "program": "dft", "known_error": "On metals of V to Ni other than oxides and halides in our tests, it told rightly whether a magnet has a net moment or is an antiferromagnet in 82 of 96, made strong magnets' net moments 14% too large on average, and gave moments to 13 of 22 that have no magnetic order. Its competing phases and elements may have used any of our builds. Put on one zero, their energies agreed within 0.13 meV per atom in nine of ten, but about one magnetic run in fifty ended in another state."}, "notes": ["The moments are spins alone, and a site's is that within a sphere whose radius is about 0.4 of its atom's shortest bond.", "The values with spin–orbit coupling rest on a further run, with no atom moved and the spins started along c. All the others leave it out.", "Plain r²SCAN's moments in the antiferromagnetic metals that we tested were about right where the measured ones are large, but 1 to 2 μB too high where those are about 2 μB or less. Plain r²SCAN also gives moments, small or large, to many metals that have no magnetic order."], "caution": "Some of these results are doubtful; see the notes after them.", "values": {"magnetic_order": "antiferromagnetic", "kind_of_order_is_decided_in_this_method": true, "net_moment_μB_per_formula_unit": 0.0, "site_moments_μB": {"Ni": [1.11, -1.11]}, "with_spin_orbit": {"sizes_of_spin_moments_μB": {"Ni": 1.05}}, "without_it_on_the_same_k_points": {"sizes_of_spin_moments_μB": {"Ni": 1.12}}, "list_of_orders": [{"order": "the ground state's order (spins opposed in all of the Ni–Ni pairs at 3.92 Å and all at 7.84 Å)", "energy_meV_per_magnetic_atom": -10.1}, {"order": "parallel spins", "energy_meV_per_magnetic_atom": 0}, {"order": "spins opposed in all of the Ni–Ni pairs at 3.92 Å and none at 7.84 Å", "energy_meV_per_magnetic_atom": 0.8}, {"order": "spins opposed in none of the Ni–Ni pairs at 3.92 Å and all at 7.84 Å", "energy_meV_per_magnetic_atom": 13.7}]}, "structure": {"cell": {"a": 3.92, "c": 7.838}, "sites": [["Ni", "1a", 0, 0, 0], ["Pt", "1c", 0.5, 0.5, 0], ["Pt", "1d", 0.5, 0.5, 0.5], ["Pt", "4i", 0, 0.5, 0.2372], ["Au", "1b", 0, 0, 0.5]], "relaxed_in": "r²SCAN", "starting_structure": "a calculated one from the Alexandria database"}, "ground_state": {"method": "r²SCAN", "program": "dft", "energy_above_hull_meV_per_atom": 35}, "notes_on_the_results": {"notes": ["By their coarse meshes of k-points, the list's energies can be several meV off.", "Spins are opposed in all of the Ni–Ni pairs at 3.92 Å and in none at 5.54 Å. The spins form alternating (111) layers, 2.6 Å apart.", "This is the lowest state found from seven collinear starts. The list's distances and energies, per Ni, are from rougher runs with fewer k-points, on the structure relaxed from parallel spins. With the two compared states relaxed and with the full k-points, this state lies 15.5 meV per Ni below parallel spins. The list leaves out further states, from +14.9 up."]}}